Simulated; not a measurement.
{"formula": "FeNi2", "space_group": "Pnma", "property": "magnetic ground state among collinear orders", "method": {"name": "r²SCAN", "program": "dft", "known_error": "On metals of V to Ni other than oxides and halides in our tests, it told rightly whether a magnet has a net moment or is an antiferromagnet in 82 of 96, made strong magnets' net moments 14% too large on average, and gave moments to 13 of 22 that have no magnetic order. Its competing phases and elements may have used any of our builds. Put on one zero, their energies agreed within 0.13 meV per atom in nine of ten, but about one magnetic run in fifty ended in another state."}, "notes": ["The moments are spins alone, and a site's is that within a sphere whose radius is about 0.4 of its atom's shortest bond.", "A label such as Ni1 counts that element's sites, in the structure's order.", "Moments that are too large can reverse the polarisation's sign, as they do in iron.", "r²SCAN puts the magnetic metals Cr, Fe and Co too low in energy beside many of their compounds, so one that has been made can seem unstable, most of all where that element is among its competing phases.", "In our tests r²SCAN made most magnetic metals' net moments too large, a few by over half. A weak moment can be several times too large, and even a large one may not be real."], "caution": "Some of these results are doubtful; see the notes after them.", "values": {"magnetic_order": "ferromagnetic", "kind_of_order_is_decided_in_this_method": true, "net_moment_μB_per_formula_unit": 4.49, "magnetisation_T": 1.58, "site_moments_μB": {"Fe": 3.12, "Ni1": 0.81, "Ni2": 0.81}, "spin_polarisation_at_fermi_level_percent": -52, "list_of_orders": [{"order": "parallel spins", "energy_meV_per_magnetic_atom": 0}, {"order": "spins opposed in none of the Fe–Fe pairs at 2.64 Å, half at 3.44 Å and 3/8 at 5.68 Å", "energy_meV_per_magnetic_atom": 95}, {"order": "spins opposed in 1/4 of the Fe–Fe pairs at 2.64 Å, half at 3.44 Å and 69% at 5.68 Å", "energy_meV_per_magnetic_atom": 97}, {"order": "spins opposed in all of the Fe–Fe pairs at 2.64 Å, half at 3.44 Å and 5/8 at 5.68 Å", "energy_meV_per_magnetic_atom": 107}]}, "measured": ["Measured on FeNi2 (alloy, Fm-3m): saturation moment per atom 1.444 μB (2 K, SQUID)."], "structure": {"cell": {"a": 4.969, "b": 3.557, "c": 7.48}, "sites": [["Fe", "4c", 0.1411, 0.25, 0.0911], ["Ni", "4c", 0.1134, 0.25, 0.7547], ["Ni", "4c", 0.1352, 0.25, 0.419]], "relaxed_in": "r²SCAN", "starting_structure": "a calculated one from the Alexandria database"}, "ground_state": {"method": "r²SCAN", "program": "dft", "energy_above_hull_meV_per_atom": 20}, "notes_on_the_results": {"notes": ["By their coarse meshes of k-points, the list's energies can be several meV off.", "The polarisation is averaged over about 0.1 eV, and is negative since it favours the minority spin.", "This is the lowest state found from 15 collinear starts. The list's distances and energies, per Fe or Ni atom, are from rougher runs with fewer k-points, on the structure relaxed from parallel spins. With the two compared states relaxed and with the full k-points, the best other state lies 92 meV per Fe or Ni atom higher. The list leaves out further states, from +111 up."]}}